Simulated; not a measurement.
{"material": "amorphous Y₀.₆Zn₀.₄O₁.₃ on InAs", "family": "amorphous insulators on silicon, germanium and other cubic channels", "design": {"channel": "InAs", "host": "Y", "guest": "Zn", "share": 0.4, "nitrogen": 0}, "what": "one cell of amorphous Y₀.₆Zn₀.₄O₁.₃", "formula": "Y28Zn19O61", "method": "Quenched from the melt with the learned potential PET-MAD, which also gave the vibrations, and relaxed with its cell in r²SCAN (our DFT code). The gap with vibrations is from one snapshot, so its difference from the gap at rest is noisy. A gap is at Γ. It passes over one filled level for every 20 anions, and up to as many empty ones that are spread over fewer than ten atoms. The optical permittivity is from r²SCAN in VASP.", "check_against_measurements": {"summary": "This method failed its check, against internal photoemission from one group on 12 channels and photoemission from seven groups on silicon. Between channels, a change in the insulator's conduction edge over the channel's valence edge was 0.68 eV off (root mean square), where 0.5 was allowed and predicting no change gives 0.70. A change of insulator was 0.69 eV off for electrons, against 0.64, and 0.87 for holes, against 0.92. Without silica, both were about twice as far off as predicting no change. Against internal photoemission, the conduction edges of insulators other than silica lay 0.5 eV too low on silicon, on average, and 0.5 eV too high on germanium. Barriers for holes were 0.7 eV too high on average, and Al₂O₃'s and HfO₂'s on silicon 0.9 to 2.3 eV too high. Nine of the alloy channels weren't compared, SiGe among them. The channel's gap, which the barrier for electrons subtracts, is unchecked, as are the density, the permittivity and the bonds.", "properties": {}}, "caveats": ["By our own rule, a cell is partly crystallised if its cations' strongest Bragg peak is over half a perfect crystal's. Glassy ones have 0.15 to 0.4 of it, and some lie between.", "The hybrid's gaps of these glasses can miss those of real films by about 2 eV either way. Silica's is 9.9 eV against a measured 8.9 (Afanas'ev and Stesmans, 2000)."], "quench_ps": 13.8, "partly_crystallised": false, "density_g_cm3": 4.963, "optical_permittivity_zz": 3.75, "gap_ev": {"r2scan": 2.986, "hse06": 4.094, "dielectric_dependent_pbe0": 4.981, "dielectric_dependent_pbe0_with_vibrations": 4.712}, "cations": {"Y": {"anions_around": 6.321, "median_bond_angstrom": 2.296}, "Zn": {"anions_around": 3.737, "median_bond_angstrom": 1.962}}, "largest_force_left_ev_angstrom": 0.026, "structure_from_learned_potential": {"lattice_angstrom": [[11.663, 0.0, 0.0], [0.0, 11.663, 0.0], [0.0, 0.0, 11.663]], "sites_fractional": [["O", 0.7653, 0.7426, 0.9739], ["Y", 0.2811, 0.7982, 0.9261], ["O", 0.4205, 0.4505, 0.3626], ["O", 0.8452, 0.386, 0.0073], ["Y", 0.3019, 0.49, 0.225], ["Y", 0.9494, 0.7571, 0.0609], ["O", 0.3021, 0.244, 0.8919], ["Zn", 0.7875, 0.2439, 0.0581], ["Y", 0.3998, 0.6707, 0.7175], ["O", 0.3032, 0.6438, 0.5538], ["O", 0.234, 0.6425, 0.3139], ["Zn", 0.865, 0.0024, 0.14], ["Y", 0.5912, 0.8788, 0.3131], ["Zn", 0.7218, 0.4324, 0.1935], ["O", 0.7431, 0.8447, 0.4485], ["O", 0.6197, 0.3097, 0.7332], ["Y", 0.8588, 0.8894, 0.6263], ["Y", 0.6882, 0.1329, 0.7249], ["O", 0.3805, 0.1764, 0.4162], ["O", 0.8518, 0.5136, 0.7801], ["O", 0.4228, 0.9541, 0.3623], ["O", 0.5289, 0.1043, 0.614], ["O", 0.4923, 0.7251, 0.4034], ["O", 0.0922, 0.3884, 0.9695], ["O", 0.1088, 0.2627, 0.7464], ["Y", 0.1249, 0.6899, 0.6006], ["Zn", 0.7, 0.8061, 0.1074], ["O", 0.9689, 0.0707, 0.2478], ["O", 0.9705, 0.728, 0.7005], ["O", 0.8547, 0.4852, 0.2715], ["O", 0.58, 0.9103, 0.1288], ["O", 0.0057, 0.7312, 0.4428], ["O", 0.6293, 0.5147, 0.0862], ["Y", 0.8263, 0.065, 0.3923], ["Zn", 0.5784, 0.467, 0.7319], ["Zn", 0.1697, 0.735, 0.1971], ["Zn", 0.0768, 0.6018, 0.3578], ["O", 0.7692, 0.9556, 0.7887], ["O", 0.0598, 0.4811, 0.461], ["O", 0.2778, 0.9865, 0.9794], ["Zn", 0.5919, 0.1634, 0.2123], ["O", 0.1432, 0.7868, 0.0503], ["Y", 0.1396, 0.378, 0.5983], ["Zn", 0.2795, 0.1459, 0.5507], ["O", 0.2997, 0.0486, 0.686], ["O", 0.3247, 0.4186, 0.0533], ["O", 0.865, 0.1937, 0.7893], ["O", 0.4064, 0.6213, 0.1409], ["Y", 0.4699, 0.0074, 0.0014], ["Y", 0.9703, 0.1599, 0.6107], ["O", 0.6401, 0.065, 0.3433], ["Zn", 0.0685, 0.8927, 0.4058], ["Y", 0.8444, 0.7013, 0.3388], ["Y", 0.9517, 0.3527, 0.8231], ["O", 0.4663, 0.835, 0.9057], ["O", 0.708, 0.2714, 0.201], ["Y", 0.4409, 0.2469, 0.7557], ["Zn", 0.4275, 0.5736, 0.4696], ["O", 0.795, 0.0776, 0.5815], ["Y", 0.2419, 0.4376, 0.8643], ["O", 0.1896, 0.8601, 0.5255], ["O", 0.7405, 0.7474, 0.6833], ["Y", 0.1303, 0.9885, 0.112], ["Zn", 0.5162, 0.0818, 0.4563], ["O", 0.5117, 0.8194, 0.6686], ["O", 0.0383, 0.0103, 0.7356], ["O", 0.7835, 0.0894, 0.0275], ["Y", 0.4653, 0.5318, 0.9797], ["Y", 0.7584, 0.5535, 0.9401], ["O", 0.4511, 0.1331, 0.1447], ["O", 0.2317, 0.787, 0.7466], ["Y", 0.316, 0.803, 0.4042], ["O", 0.5271, 0.5674, 0.6081], ["O", 0.7874, 0.5881, 0.4969], ["O", 0.1241, 0.5228, 0.7318], ["Y", 0.186, 0.1132, 0.8347], ["Y", 0.9898, 0.4661, 0.1138], ["Zn", 0.355, 0.0854, 0.2737], ["Y", 0.6433, 0.8076, 0.8303], ["Y", 0.9087, 0.0412, 0.8891], ["Y", 0.6304, 0.7124, 0.5407], ["O", 0.8421, 0.8473, 0.203], ["O", 0.9687, 0.985, 0.4917], ["O", 0.1318, 0.2046, 0.4993], ["Zn", 0.5486, 0.6276, 0.204], ["Y", 0.213, 0.2619, 0.0655], ["O", 0.5261, 0.0809, 0.8376], ["O", 0.1296, 0.3712, 0.2152], ["Y", 0.8802, 0.4187, 0.4583], ["O", 0.0824, 0.1359, 0.9881], ["O", 0.3197, 0.6164, 0.8888], ["O", 0.4273, 0.4311, 0.8138], ["O", 0.3277, 0.3141, 0.61], ["Y", 0.072, 0.2113, 0.3212], ["Zn", 0.4594, 0.9766, 0.7025], ["O", 0.9571, 0.5944, 0.9725], ["O", 0.0089, 0.6446, 0.2073], ["O", 0.2087, 0.1344, 0.2106], ["Zn", 0.8406, 0.6159, 0.6527], ["O", 0.5963, 0.6035, 0.8464], ["O", 0.1762, 0.8828, 0.2787], ["Zn", 0.1738, 0.9282, 0.6722], ["Zn", 0.0033, 0.6099, 0.8162], ["Zn", 0.3969, 0.3311, 0.4633], ["O", 0.905, 0.2347, 0.4164], ["O", 0.6748, 0.7049, 0.2504], ["O", 0.9729, 0.9323, 0.022], ["O", 0.9468, 0.3519, 0.6208]]}, "structure_after_r2scan": {"lattice_angstrom": [[11.621, 0.348, -0.32], [0.348, 11.682, 0.22], [-0.32, 0.22, 11.625]], "sites_fractional": [["O", 0.7541, 0.7558, 0.9779], ["Y", 0.293, 0.7769, 0.9493], ["O", 0.4328, 0.45, 0.3706], ["O", 0.844, 0.3884, 0.9919], ["Y", 0.3126, 0.4889, 0.2228], ["Y", 0.9386, 0.7635, 0.0658], ["O", 0.3455, 0.1886, 0.9122], ["Zn", 0.7566, 0.2539, 0.0075], ["Y", 0.4184, 0.6747, 0.7353], ["O", 0.3136, 0.6513, 0.5621], ["O", 0.2358, 0.6321, 0.3196], ["Zn", 0.853, 0.0243, 0.13], ["Y", 0.5791, 0.8851, 0.3146], ["Zn", 0.7436, 0.4029, 0.1698], ["O", 0.7332, 0.8514, 0.454], ["O", 0.6201, 0.2945, 0.7641], ["Y", 0.8535, 0.8883, 0.6265], ["Y", 0.6964, 0.1263, 0.7301], ["O", 0.3698, 0.1822, 0.4136], ["O", 0.8641, 0.5182, 0.7779], ["O", 0.4139, 0.954, 0.3737], ["O", 0.5297, 0.1157, 0.6134], ["O", 0.4933, 0.7243, 0.4034], ["O", 0.0988, 0.3899, 0.971], ["O", 0.1412, 0.2852, 0.7675], ["Y", 0.1386, 0.7024, 0.6189], ["Zn", 0.6911, 0.824, 0.1085], ["O", 0.933, 0.1045, 0.2461], ["O", 0.9739, 0.736, 0.7006], ["O", 0.8876, 0.4022, 0.2534], ["O", 0.5683, 0.9325, 0.131], ["O", 0.0202, 0.7266, 0.4505], ["O", 0.6548, 0.5278, 0.086], ["Y", 0.8132, 0.0713, 0.387], ["Zn", 0.5716, 0.4505, 0.7394], ["Zn", 0.1552, 0.7289, 0.2068], ["Zn", 0.0807, 0.5938, 0.367], ["O", 0.7904, 0.9548, 0.7882], ["O", 0.0542, 0.4523, 0.437], ["O", 0.2706, 0.9671, 0.9867], ["Zn", 0.5632, 0.1685, 0.1936], ["O", 0.1381, 0.7737, 0.0533], ["Y", 0.1388, 0.3774, 0.5983], ["Zn", 0.2737, 0.1489, 0.5434], ["O", 0.305, 0.056, 0.6863], ["O", 0.3361, 0.4036, 0.0565], ["O", 0.876, 0.1958, 0.7772], ["O", 0.4176, 0.6109, 0.1318], ["Y", 0.4515, 0.0147, 0.9909], ["Y", 0.9607, 0.1591, 0.6035], ["O", 0.6223, 0.0784, 0.3338], ["Zn", 0.069, 0.8956, 0.411], ["Y", 0.8472, 0.7346, 0.3498], ["Y", 0.9598, 0.3506, 0.8242], ["O", 0.468, 0.8263, 0.911], ["O", 0.6445, 0.284, 0.1245], ["Y", 0.4403, 0.2336, 0.7571], ["Zn", 0.4325, 0.5716, 0.4764], ["O", 0.788, 0.0772, 0.5798], ["Y", 0.2424, 0.4397, 0.8669], ["O", 0.196, 0.8706, 0.5319], ["O", 0.7392, 0.7484, 0.6954], ["Y", 0.1335, 0.9857, 0.1134], ["Zn", 0.5167, 0.0941, 0.4552], ["O", 0.512, 0.8225, 0.6647], ["O", 0.0537, 0.0194, 0.7366], ["O", 0.7806, 0.0989, 0.9906], ["Y", 0.4807, 0.4984, 0.9874], ["Y", 0.7594, 0.5679, 0.928], ["O", 0.4096, 0.137, 0.1455], ["O", 0.2424, 0.7883, 0.7615], ["Y", 0.3148, 0.8002, 0.4131], ["O", 0.5391, 0.563, 0.6143], ["O", 0.7952, 0.5984, 0.4902], ["O", 0.1274, 0.5321, 0.7259], ["Y", 0.1951, 0.1127, 0.8392], ["Y", 0.9977, 0.4642, 0.1097], ["Zn", 0.3352, 0.0831, 0.2845], ["Y", 0.6411, 0.8434, 0.83], ["Y", 0.9289, 0.0436, 0.8851], ["Y", 0.6296, 0.7102, 0.5471], ["O", 0.8316, 0.8712, 0.207], ["O", 0.9564, 0.9761, 0.4876], ["O", 0.1185, 0.205, 0.5006], ["Zn", 0.5655, 0.6305, 0.1904], ["Y", 0.2338, 0.2508, 0.0792], ["O", 0.5502, 0.0366, 0.8296], ["O", 0.1506, 0.3752, 0.2107], ["Y", 0.8758, 0.4199, 0.4543], ["O", 0.0866, 0.1361, 0.982], ["O", 0.3328, 0.6027, 0.8924], ["O", 0.4224, 0.4082, 0.8195], ["O", 0.3266, 0.3107, 0.6062], ["Y", 0.0441, 0.2366, 0.3158], ["Zn", 0.4603, 0.9795, 0.6852], ["O", 0.956, 0.6058, 0.9743], ["O", 0.9866, 0.6438, 0.218], ["O", 0.1812, 0.1312, 0.2225], ["Zn", 0.8518, 0.6243, 0.6489], ["O", 0.5839, 0.5838, 0.8462], ["O", 0.1664, 0.8763, 0.2821], ["Zn", 0.1889, 0.9341, 0.6789], ["Zn", 0.0063, 0.612, 0.8203], ["Zn", 0.3956, 0.3312, 0.4652], ["O", 0.8838, 0.234, 0.4314], ["O", 0.6759, 0.7188, 0.2517], ["O", 0.9707, 0.9394, 0.038], ["O", 0.9531, 0.3538, 0.6216]]}, "run_times": ["r²SCAN and HSE06 on the channel's crystal in our DFT code (8 atoms): 52 s on 16 vCPUs (AMD EPYC).", "melt, quench and vibrations of the glass with PET-MAD, 6 runs (108 atoms): 1,004 to 2,085 s each on 4 vCPUs (AMD EPYC, Intel Xeon).", "r²SCAN relaxation of the glass in our DFT code, 6 runs (108 atoms): 96 to 757 s each on 16 vCPUs (AMD EPYC, Intel Xeon).", "levels of the glass in our DFT code, once with HSE06 and twice with dielectric-dependent PBE0, 6 runs (108 atoms): 250 to 491 s each on 16 vCPUs (AMD EPYC, Intel Xeon).", "melt and quench of the insulator on the channel with PET-MAD, 10 runs (261 atoms): 808 to 1,830 s each on 16 vCPUs (AMD EPYC, Intel Xeon).", "r²SCAN relaxation of the stack in our DFT code, 10 runs (261 atoms): 241 to 1,150 s each on 16 vCPUs (AMD EPYC, Intel Xeon)."]}